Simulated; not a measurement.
{"film": "amorphous Ga–Zn oxide (Ga:Zn = 2:1)", "defect": "one added H", "method": "Plane-wave PAW DFT in VASP 6.6.1, with the potentials In_d, Ga_d_GW, Zn, O and H, at 450 eV, in a periodic amorphous cell of about 72 metal atoms, made self-consistent at the one k-point (¼, ¼, ¼). Each run begins with a rough one in PBEsol, which in a charged cell gives a BRMIX warning, as it starts from neutral atoms. Every run is a single point at a structure that r²SCAN relaxed in our DFT code, in a cell that a learned potential had quenched. A defect's structure is a minimum from a search about one site. It needn't be the lowest there, nor its charge the stable one. The cell has one defect for about 100 O, and a uniform background cancels any charge. Its O are matched to the perfect film's by the least movement, which also names any vacant site, and a distance from the defect is from the nearest of that site and its H. r²SCAN and LAK are meta-GGAs, and HSE06 is a screened hybrid. A shift is a core electron's binding energy, as XPS sees it, less its element's mean in the perfect cell. An initial-state shift has no hole, and is that of the depth of r²SCAN's 1s level, for the metals too. A shift with the hole comes from the cost in total energy of taking an electron from one atom's O 1s, In 3d, Ga 2p or Zn 2p shell and out of the cell, while the valence electrons relax, without spin, and the atoms and the other core electrons are held. That cost less the 1s level's depth is set against its mean over eight O, or two atoms of that metal, drawn at random from the perfect cell, and the difference is added to the initial-state shift. A defect's cell is aligned with the perfect one on the levels of the half of the atoms that lie furthest from the defect. The atoms described are any hydroxyl's O, the nearest metal to any H on metal and, where electrons are trapped, the nearby metal or pair of metals whose spheres gain most s electrons in r²SCAN. Beside an H, those must also match the metals that hold the electrons in our DFT code. If that leaves no O or no metal, the most changed one is added, which is that within 4 Å whose 1s level the defect moves most, up or down. In, Ga and Zn count as bonded to O within 2.65, 2.35 and 2.5 Å, and to H within 2.45, 2.2 and 2.25, and H to O within 1.3.", "film's_making": "The film is modelled by 8 cubic, periodic and stoichiometric cells of 168 atoms, with no surface and no hydrogen of their own. A learned potential cooled each from a melt, at 10 K/ps from 1,900 to 700 K, at no pressure. r²SCAN relaxed the cells to zero pressure, though a cube keeps a shear stress of about 1 GPa, and aged them: it put a vacancy (neutral, and +2) or a proton at each O, or a hydride beside each metal atom, relaxed, undid that and relaxed again, and kept any form that was over 0.04 eV lower with no O–O or metal–metal bond. A wider search can still find lower ones. A sputtered or ALD film isn't made so, and its structure may differ.", "known_errors": "An initial-state shift can have the wrong sign beside a defect: in our first 450 or so defects, r²SCAN's hole added 0.4 to 1.0 eV at a hydroxyl, and took 0.3 to 1.0 eV from a metal with trapped electrons, 0.2 ± 0.1 from a hydride's metal and 0.1 ± 0.2 from an O beside a vacancy. Beside a charged defect that was alone, with no free carriers, the shifts would be roughly 0.2 eV higher for each positive charge and lower for each negative one, which can be 100% of them, and that isn't added. The few drawn atoms leave the zero of the shifts with a hole unsure by about 0.04 eV, or 8% of a shift of 0.5 eV. In five defects' cells, a cutoff of 600 eV or four k-points moved r²SCAN's shifts by at most 0.01 eV, or 2% of their mean size. Between gases, such shifts were within about 5% of those of PySCF with all electrons, though each metal had only two or three gases. No larger cell was tried, and no second code has repeated a film.", "lab_check": "Against hydroxyls' measured O 1s shifts in eight crystalline hydroxides and oxyhydroxides, r²SCAN's were 14% (0.16 eV) off on average, mostly too small, which passes our bar of 25%. LAK's and HSE06's were 12% off. In amorphous InGaZnO₄, ZnGa₂O₄ and ZnAl₂O₄, seven separations of O 1s from a metal's line, less the same in that metal's own oxide, were 92% (0.23 eV) off in r²SCAN, which misses that bar, though the sources themselves scatter by 0.1 to 0.3 eV. The shifts of metal–metal bonds in GaSe and InSe had the right sign and were 33% too small, but are too few for a test. No shift at a vacancy or a hydride was checked.", "series": "XPS shifts: added H atoms in amorphous Ga–Zn oxide (Ga:Zn = 2:1)", "cell": {"name": "cell 1, site 127", "atoms_with_no_defect": "Ga48 Zn24 O96", "side_Å": 12.83, "film's_density_g/cm³": 5.08}, "charge": "−1", "hydrogen_is": "H on metal", "atoms_within_4_Å_of_the_defect_or_described_below,_by_their_numbers_in_this_cell,_xyz_in_Å": "H 168: 0.00 0.00 0.00; Ga 32: 0.72 0.51 -1.34; Zn 63: -0.47 1.32 1.12; O 110: 1.45 -2.32 0.22; O 158: -2.12 0.55 1.67; O 86: -1.18 -2.04 -1.50; O 108: 1.46 2.14 -1.15; O 114: -0.50 0.65 -2.71; Ga 31: -0.22 -2.88 -0.15; O 134: 2.35 -0.29 -1.73; O 112: -1.31 2.75 0.06; O 81: 1.13 2.15 1.87; O 151: -1.03 -2.53 1.55; Ga 20: -1.81 -0.65 -2.53; Zn 66: 1.63 -1.81 2.11; O 140: -2.93 0.29 -1.33; O 127: 0.66 -0.42 3.15; Ga 8: -2.28 -1.22 1.99; O 125: 2.93 -0.35 1.87; Ga 21: 2.83 -1.86 -0.90; Ga 30: -2.72 2.14 -0.97; Ga 7: 2.04 0.85 2.90; Ga 1: 2.17 2.97 0.47", "about_this_form": ["This form came from a search for H on metal, which usually isn't the lowest at this charge: in r²SCAN a hydroxyl beside a metal–metal bond is often lower.", "The film doesn't go back once this defect is undone, so its changes include a lasting rearrangement."], "atoms": [{"line": "O 1s of atom 86", "is": "the most changed O within 4 Å", "neighbours_(and_how_many_O_each_metal_has)": "Ga at 1.84 Å (4 O), Ga at 1.86 Å (4 O), Ga at 2.03 Å (5 O)", "from_the_defect_Å": 2.8, "in_the_perfect_film": "Ga at 1.85 Å (4 O), Ga at 1.90 Å (4 O), Ga at 1.91 Å (4 O)", "moved_from_there_Å": 1.05, "initial-state_shift_in_r²SCAN_eV": 0.18, "of_which_the_change_from_the_perfect_film_eV": -0.46, "shift_with_the_hole_eV": {"r²SCAN": 0.22, "LAK": 0.26, "HSE06": 0.26}}, {"line": "Ga 2p of atom 32", "is": "the nearest metal to an H on metal", "neighbours": "O at 1.79, 1.84 and 1.85 Å; H at 1.60 Å; nearest metal Ga at 2.83 Å", "from_the_defect_Å": 1.6, "in_the_perfect_film": "O at 1.79, 1.84, 1.84 and 1.91 Å; nearest metal Ga at 2.77 Å", "moved_from_there_Å": 0.44, "initial-state_shift_in_r²SCAN_eV": 0.34, "of_which_the_change_from_the_perfect_film_eV": 0.13, "shift_with_the_hole_eV": {"r²SCAN": 0.16, "LAK": 0.16, "HSE06": 0.18}}], "other_atoms_within_4_Å": {"columns": "the atom (and its neighbours), its distance from the defect in Å, its initial-state shift in r²SCAN, and the change in that from the perfect film, in eV", "rows": ["Zn 63 (3 O and 1 H, was 4 O) 1.80 0.78 0.65", "O 110 (Ga2Zn) 2.75 0.38 0.07", "O 158 (Ga2Zn) 2.75 -0.20 -0.15", "O 108 (Ga3Zn, was Ga2Zn) 2.83 -0.69 -0.17", "O 114 (Ga3) 2.83 0.56 0.30", "Ga 31 (4 O) 2.89 0.30 -0.04", "O 134 (Ga3) 2.93 0.34 -0.23", "O 112 (Ga2Zn) 3.04 -0.12 0.30", "O 81 (Ga2Zn2) 3.07 0.57 0.24", "O 151 (Ga3) 3.14 0.85 -0.05", "Ga 20 (4 O) 3.18 0.50 -0.25", "Zn 66 (4 O) 3.22 -0.33 0.07", "O 140 (Ga3) 3.23 0.78 -0.15", "O 127 (Ga2Zn) 3.24 -0.03 0.11", "Ga 8 (4 O) 3.27 0.36 0.00", "O 125 (GaZn2) 3.50 -0.76 0.06", "Ga 21 (4 O) 3.51 -0.06 -0.12", "Ga 30 (4 O) 3.59 0.18 0.02", "Ga 7 (4 O) 3.65 0.04 0.13", "Ga 1 (5 O) 3.71 -0.20 -0.16"]}, "initial-state_shifts_in_r²SCAN_of_the_cell's_96_O": {"mean_change_from_the_perfect_film_of_the_12_within_4_Å_eV": -0.01, "greatest_eV": {"here": 0.91, "at_the_same_sites_in_the_perfect_film": 0.99}, "number_over_+0.8_eV": {"here": 3, "at_the_same_sites_in_the_perfect_film": 5}}, "rough_addition_to_the_shifts_beside_the_defect_if_it_were_alone,_with_no_background_or_free_carriers,_as_a_point_charge_in_the_film's_calculated_static_permittivity_eV": -0.25, "mean_seconds_for_one_hole_on_16_vCPUs,_with_the_last_two_starting_from_r²SCAN's_orbitals": {"the start in PBEsol": 300, "r²SCAN": 336, "LAK": 374, "HSE06": 3590}, "run_times": ["r²SCAN ground state, with core levels and field gradients, in VASP, 2 runs (168 to 169 atoms): 550 to 574 s each on 16 vCPUs (Intel Xeon).", "single points with a core hole in r²SCAN, then LAK, then HSE06, in VASP, 2 runs (169 atoms): 4,509 to 4,694 s each on 16 vCPUs (AMD EPYC).", "LAK ground state, with core levels and field gradients, in VASP (169 atoms): 668 s on 16 vCPUs (Intel Xeon).", "HSE06 ground state, with core levels and field gradients, in VASP (169 atoms): 2,798 s on 16 vCPUs (Intel Xeon)."]}